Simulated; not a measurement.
{"formula": "SrAg5Sn7", "space_group": "Imm2", "property": "electric field gradients and quadrupole couplings", "method": {"name": "r²SCAN", "program": "dft", "known_error": "In our tests on 74 crystals, 83 quadrupole couplings of various elements lay typically 10% from the measured ones, and within 25% four times in five, though small ones can be far off."}, "notes": ["The gradients are for atoms at rest. Vzz is the tensor's principal value of largest size. A coupling is the size of eQVzz/h, for the isotope's tabulated quadrupole moment Q (Stone, IAEA, INDC(NDS)-0833, 2021). A site's number counts its element's sites in the structure's order.", "Spin–orbit coupling is left out, which can move the gradients at and beside Sn. In our tests it moved some heavy elements' by next to nothing, and Bi's in Bi₂Se₃ by over half.", "The remaining notes are on the crystal's structure and ground state.", "r²SCAN puts grey tin, the reference for Sn, about 0.1 eV per atom too far below white tin, the metal (against the real difference in Mehl et al., arXiv:2010.07168). So a metal's formation energy can be about 0.1 eV too high for each Sn atom, as our fit to measured intermetallics also finds, with a wide scatter. That changes its energy above the hull only where elemental Sn is a competing phase."], "caution": "Some of these results are doubtful; see the notes after them.", "structure": {"cell": {"a": 5.842, "b": 10.96, "c": 9.735}, "sites": [["Sr", "2a", 0, 0, 0], ["Ag", "2b", 0, 0.5, 0.2589], ["Ag", "8e", 0.247, 0.2326, 0.7443], ["Sn", "2a", 0, 0, 0.3507], ["Sn", "2a", 0, 0, 0.6515], ["Sn", "2b", 0, 0.5, 0.7369], ["Sn", "4d", 0, 0.3132, 0.4921], ["Sn", "4d", 0, 0.3314, -0.0045]], "relaxed_in": "r²SCAN", "starting_structure": "a calculated one from the Alexandria database"}, "values": {"sites": {"Sr": {"Vzz_1e21_V_per_m2": -0.48, "asymmetry": 0.75, "Vzz_axis": "along a", "isotope": "87Sr", "quadrupole_coupling_size_MHz": 3.53, "highest_NQR_line_MHz": 0.56}, "Ag1": {"Vzz_1e21_V_per_m2": 2.22, "asymmetry": 0.15}, "Ag2": {"Vzz_1e21_V_per_m2": 2.45, "asymmetry": 0.77}, "Sn1": {"Vzz_1e21_V_per_m2": -17.4, "asymmetry": 0.36}, "Sn2": {"Vzz_1e21_V_per_m2": 7.13, "asymmetry": 0.98}, "Sn3": {"Vzz_1e21_V_per_m2": 9.79, "asymmetry": 0.38}, "Sn4": {"Vzz_1e21_V_per_m2": 8.76, "asymmetry": 0.26}, "Sn5": {"Vzz_1e21_V_per_m2": -10.2, "asymmetry": 0.75}}}, "ground_state": {"method": "r²SCAN", "program": "dft", "energy_above_hull_meV_per_atom": 128, "magnetic_order": "none"}, "notes_on_the_results": {"notes": ["At Sr, a coarser mesh of k-points changes the gradient by 8%.", "At Ag1, Ag2, Sn1, Sn2, Sn3, Sn4 and Sn5, a coarser mesh of k-points may change the gradient by up to a quarter, or by 0.04 × 10²¹ V/m² where it is small.", "Where the asymmetry is near 1, Vzz's sign and axis say little."]}, "run_times": {"this_property": ["r²SCAN single point with electric field gradients, 2 runs (13 atoms): 28 s (288 k-points) and 63 s (648 k-points) on 16 vCPUs (Intel Xeon)."]}}